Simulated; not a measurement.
{"formula": "Tl3BiSe4", "space_group": "R-3m", "property": "optical response and colour of a metal", "method": {"name": "r²SCAN+rVV10", "program": "dft", "known_error": "In our tests on 21 metals, its reflectance near 633 nm missed the measured one by 4 percentage points in the median, but by 19 to 28 in copper, TiN and AuAl₂, and in an earlier test by 38 in VN."}, "notes": ["The spectrum is that of independent particles, without local fields or spin–orbit coupling. The free electrons' damping isn't calculated, but taken as 0.1 eV. The transitions between bands are smeared by 0.1 eV, and their lifetimes, which would smooth peaks and dips, are left out.", "A reflectance is a flat surface's at normal incidence, and the colour is that of its mirror reflection in daylight. They and ε are means over polarisations. The film is free-standing and has that mean ε, and the sunlight is AM1.5G. The sphere is far smaller than the wavelength, and a value for a range is a mean over photon energy. The dip is the lowest clear local minimum from 390 to 750 nm, and its place is only rough.", "The remaining notes are on the crystal's structure and ground state.", "The ground state's two gaps alone don't show whether spin–orbit coupling has inverted the bands."], "caution": "Some of these results are doubtful; see the notes after them.", "values": {"unscreened_plasma_energy_of_free_electrons_eV": null, "polarisation_of_plasmon_and_onset": "none, as they are those of the mean ε", "lowest_plasmon_eV": null, "interband_onset_eV": 0.46, "reflectance_percent": {"450 nm": 52, "550 nm": 47, "633 nm": 45, "650 nm": 43}, "permittivity_at_633_nm": {"ε1": 20, "ε2": 12}, "dip_in_reflectance": {"wavelength_nm": 740, "reflectance_percent": 38}, "interband_ε2": {"0.5 eV": 1.1, "0.75 eV": 4.1, "1 eV": 28, "1.25 eV": 14, "1.5 eV": 13, "2 eV": 14, "3 eV": 25, "5 eV": 4.9}, "colour_CIELAB": {"L*": 74, "a*": 2, "b*": -5, "C*": 5}, "sunlight_absorbed_by_an_opaque_piece_percent": 53, "daylight_through_a_10_nm_film_percent": 23, "width_of_hyperbolic_range_eV": 0.0, "absorption_of_a_small_sphere_in_water_um2_per_um3": {"400 to 700 nm": 7.2, "700 to 1350 nm": 4.0}, "mean_interband_ε2_from_800_to_2500_nm": 13}, "structure": {"cell": {"a": 4.203, "c": 44.601}, "sites": [["Tl", "3a", 0, 0, 0], ["Tl", "6c", 0, 0, 0.2518], ["Bi", "3b", 0, 0, 0.5], ["Se", "6c", 0, 0, 0.1292], ["Se", "6c", 0, 0, 0.3685]], "relaxed_in": "r²SCAN+rVV10", "starting_structure": "a calculated one from the Alexandria database"}, "ground_state": {"method": "r²SCAN+rVV10", "program": "dft", "energy_above_hull_meV_per_atom": 19, "magnetic_order": "none"}, "notes_on_the_results": {"notes": ["In this method it is a semimetal, whose few free carriers depend on how the Fermi level is smeared. Their plasma energy comes out about 0.3 eV (0.2 across c and 0.3 along c), which is too rough to count as a value, and the plasmon gets none either.", "Up to 8 eV, the mean ε₂ of the transitions between bands has local peaks of 29 at 1.0 eV and 26 at 3.0 eV. It first reaches 1 at 0.46 eV.", "Between 0.5 and 5 eV, a small sphere of it in water absorbs with its most prominent peak at 1.52 eV, where its cross-section for each volume is 5.5 μm² per μm³ and ε is 9.5 + 7.8i for the polarisation that absorbs most. By 5 eV that cross-section has risen further, to 110. The sphere's plasmon needs ε₁ near −3.5 and a small ε₂.", "From 7.67 eV to 8 eV, the highest that is looked at, ε₁ is negative for one polarisation and positive for another, and that is the widest of several such stretches. But to count as hyperbolic it has to be larger in size than ε₂ in both, and no such range is 0.05 eV wide. Within that stretch it comes nearest at 7.88 eV, where ε is 0.49 + 3.4i across c and −0.84 + 3.6i along c.", "The remaining notes are on the crystal's structure and ground state.", "The ground state's bands, in r²SCAN+rVV10, touch or overlap only slightly, and that functional can close a real gap."]}, "run_times": {"this_property": ["r²SCAN+rVV10 single point with independent-particle optics (8 atoms, 169 k-points, 122 bands, k·p interpolation between the k-points): 72 s on 4 vCPUs (Intel Xeon)."]}}